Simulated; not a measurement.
{"formula": "Ba2AgO2Br", "space_group": "R-3m", "property": "effective masses", "method": {"name": "r²SCAN+rVV10 without spin–orbit coupling or phonons, as the bare bands' conductivity masses, averaged over each edge's carriers at 300 K", "program": "The DFT code and BoltzTraP2 26.3.1", "known_error": "We have no test on bands as narrow as its holes', whose masses depend strongly on the functional, and whose real carriers often hop as small polarons, while in our tests the electrons' masses of 12 semiconductors were 8% off HSE06's."}, "notes": ["A carrier's mass is the harmonic mean over directions.", "The distance to the next band is the least at one k-point, among the states within 0.1 eV of the edge.", "Coordinates of k are in the reciprocal axes of the conventional cell.", "The remaining notes are on the crystal's structure and ground state.", "r²SCAN+rVV10 puts Cu's and Ag's filled d levels too high, so such a compound's gap is typically 0.8 to 1.5 eV too narrow, and can close."], "structure": {"cell": {"a": 4.253, "c": 30.577}, "sites": [["Ag", "3a", 0, 0, 0], ["Ba", "6c", 0, 0, 0.2447], ["O", "6c", 0, 0, 0.066], ["Br", "3b", 0, 0, 0.5]], "relaxed_in": "r²SCAN+rVV10", "starting_structure": "a calculated one, made by putting other elements into a structure from the Materials Project or the Crystallography Open Database and relaxing it with the learned potential PET-OMat"}, "values": {"electron_mass_mₑ": 1.1, "electron_masses_by_direction_mₑ": {"in the ab plane": 0.84, "along c": 3.2}, "electron_density_of_states_mass_mₑ": 2.4, "effective_density_of_conduction_states_at_300_K_per_cm3": 9.5e+19, "conduction_bottom_at": "zone-boundary point k = (0.5, 0, 0.5)", "distance_to_the_next_conduction_band_eV": 1.55, "hole_mass_mₑ": 6.3, "hole_masses_by_direction_mₑ": {"in the ab plane": 5.0, "along c": 14}, "hole_density_of_states_mass_mₑ": 15, "effective_density_of_valence_states_at_300_K_per_cm3": 1.5e+21, "valence_top_at": "near k = (0.29, 0.27, 1.44)", "distance_to_the_next_valence_band_eV": 0.02}, "ground_state": {"method": "r²SCAN+rVV10", "program": "dft", "energy_above_hull_meV_per_atom": 27, "magnetic_order": "none"}, "run_times": {"this_property": ["r²SCAN+rVV10 single point with band energies, 3 runs (6 atoms, 64 k-points): from 3 s (bands at 1 k-point) to 10 s (bands at 134 k-points) on 4 vCPUs (AMD EPYC), summing to 18 s.", "r²SCAN+rVV10 single point with band energies, 3 runs (6 atoms, 64 k-points): from 8 s (bands at 222 k-points) to 9 s (bands at 320 k-points) on 16 vCPUs, summing to 26 s.", "BoltzTraP2, band interpolation and Boltzmann transport (6 atoms, 3 bands, 369 irreducible k-points): 5 s on 4 vCPUs (Intel Xeon).", "Together these used 8.5 vCPU-minutes."]}}